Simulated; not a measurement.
{"formula": "CoPSe", "space_group": "Pbca", "property": "point defect", "of": {"defect": "I on Se's site"}, "method": {"name": "r²SCAN supercell at one k-point, searched from several starting structures in PBEsol, corrected for its size, and set against HSE06's band edges", "program": "VASP 6.6.1, with our DFT code for the band edges and the permittivity, and pydefect 0.10.1 for the correction"}, "notes": ["Charges from +1 to −1 were calculated, in a supercell of 96 atoms whose images lie 11.3 Å apart. There, at one mean-value k-point, away from Γ, VASP relaxed ten defect structures with PBEsol, and then, with r²SCAN, the best at each charge that the defect held. A relaxation stops, often at its first step in the second functional, once it is predicted to gain under 4 meV more in the first or 8 meV in the second, and that gain is counted. One that runs out of steps may have up to 50 meV left. The size correction (after Kumagai and Oba) uses a static permittivity of 22 to 23 by axis.", "I₂ is taken as no richer than at 1000 K and 1 bar, and all else is at 0 K.", "Only the nearest neighbours are listed, so longer bonds may be left out. HSE06 may make the gap of a non-magnetic compound of Co far too wide, as it does pyrite's by over 1 eV, so levels may lie nearer one edge or both than is given. The edges' error also passes into the formation energies of charged states, and of those with a shallow or localised carrier."], "caution": "Some of these results are doubtful; see the notes after them.", "values": {"host_band_gap_eV": 1.47, "stable_charges": [1, 0], "further_charges_may_be_stable": true, "transition_levels": [{"charges": "+1/0", "above_valence_band_eV": 1.43, "below_conduction_band_eV": 0.04, "kind": "shallow donor"}], "formation_energy_with_fermi_level_at_valence_band_top_eV": {"+1": 1.84, "0": 3.27}, "formation_energy_with_fermi_level_in_mid_gap_eV": 2.57, "growth_for_these_energies": {"favours_the_defect": "most", "chemical_potentials_from_elements_at_0_K_eV": {"I": -1.06, "Se": -0.42}, "in_equilibrium_with": ["I₂ gas at 1000 K and 1 bar", "solid CoP from the Materials Project"]}}, "structure": {"cell": {"a": 5.577, "b": 5.659, "c": 11.191}, "sites": [["Co", "8c", 0.0135, 0.1787, 0.1198], ["P", "8c", 0.1264, 0.6807, 0.5648], ["Se", "8c", 0.1184, 0.0703, 0.3237]], "relaxed_in": "r²SCAN", "starting_structure": "a calculated one from the Materials Project"}, "ground_state": {"method": "r²SCAN", "program": "our DFT code", "energy_above_hull_meV_per_atom": 0, "magnetic_order": "none"}, "notes_on_the_results": {"notes": ["Aligned by the mean electrostatic potential, HSE06's valence-band top lies 0.32 eV below r²SCAN's, and its conduction-band bottom 0.32 eV above r²SCAN's, whose gap is 0.83 eV with the supercell's settings. Unless it is said below, a deep level stays put while those edges move, so its depth changes by that edge's shift.", "The level (+1/0) is shallow: no deeper state of its electron was found by a search that began in PBEsol, and a hydrogen-like model with a calculated band mass of 1.4 free-electron masses binds it by roughly 0.039 eV.", "At a charge of +1, it has 3 Co at 2.44 to 2.49 Å and 1 P at 2.54 Å, where Se had 1 P at 2.33 Å and 3 Co at 2.37 to 2.43 Å.", "This method can miss carriers that trap themselves on low-spin Co in its oxides, so it may miss one on Co here, and a shallow level may in truth be deep. At a charge of −1 the extra electrons spread widely from each of the search's usual starting structures that settled in PBEsol, whose conduction band lies too low. So four distorted starting structures were relaxed again at a k-point where that band lies 0.17 eV higher. None gave a settled structure with those electrons localised in the gap. A DX centre isn't ruled out.", "The remaining notes are on the crystal's structure and ground state.", "At its size, the gap in r²SCAN is typically 20 to 40% too narrow, by our tests, and can be under half the real one."], "on_the_method": {"known_error": "Twenty donors' levels were 0.15 eV from measured ones on average, but the seven deeper than 0.1 eV were 0.4 off and the worst 1.4; formation energies were 0.5 eV off for Schottky and Frenkel pairs, nearly all in halides, and a like calculation of neutral oxygen vacancies was 0.8 eV off."}}, "run_times": {"this_property": ["Our DFT code, r²SCAN single point (24 atoms, 24 k-points): 16 s on 4 vCPUs (Intel Xeon).", "Our DFT code, HSE06 single point with band energies (24 atoms, 75 k-points, bands at 6 k-points): 9.3 min on 32 vCPUs (Intel Xeon).", "Our DFT code, r²SCAN single point with band energies (24 atoms, 64 k-points, bands at 4 k-points): 47 s on 4 vCPUs (Intel Xeon).", "Our DFT code, r²SCAN DFPT Γ-point phonons, permittivity and Born charges with their ground state (24 atoms, 64 k-points, further k-points of its own for the field's response): 4.0 min on 16 vCPUs (Intel Xeon).", "pydefect, finite-size charge corrections, 9 runs: 2 to 3 s each on 4 vCPUs (AMD EPYC), summing to 19 s.", "Its runs, timed or not, include those on the perfect crystal, and any on an element, but not those behind its hull of competing phases."]}}